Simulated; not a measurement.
{"formula": "DyCr6Ge6", "space_group": "Amm2", "property": "altermagnetism and spin splitting", "method": {"name": "r²SCAN", "program": "our DFT code", "known_error": "Its classing of a given order agreed with a second analysis for all 137 antiferromagnets in our tests, so it is as sure as the calculated order and structure."}, "notes": ["The class leaves out the moments of the 4f electrons that are held in the core, and so holds only while those have no order of their own.", "The remaining notes are on the crystal's structure and ground state.", "Dy is calculated as trivalent, with its 4f electrons held in the core, so their moment and levels are left out. Its PAW file is pslibrary's, regenerated with an added f projector that was set by agreement with VASP.", "r²SCAN can give a metal moments that are too large, or that the real one lacks, and can choose the wrong order.", "r²SCAN's large moments on Cr made several metals' volumes over 5% too large in our tests."], "caution": "The crystal's structure or ground state is in some doubt; see the notes after the results.", "structure": {"cell": {"a": 8.279, "b": 9.365, "c": 5.289}, "sites": [["Dy", "2a", 0, 0, 0], ["Cr", "4c", 0.2527, 0, 0.4793], ["Cr", "8f", 0.2507, 0.2437, 0.2618], ["Ge", "4c", 0.3471, 0, 0.9798], ["Ge", "4d", 0, 0.1621, 0.5073], ["Ge", "4e", 0.5, 0.1646, 0.5141]], "relaxed_in": "r²SCAN", "starting_structure": "a calculated one from the Materials Project"}, "values": {"is_altermagnet_without_4f_moments": false, "largest_spin_moment_within_a_sphere_without_4f_moments_μB": 2.82}, "ground_state": {"method": "r²SCAN", "program": "our DFT code", "energy_above_hull_meV_per_atom": 0, "magnetic_order_without_4f_moments": "antiferromagnetic"}, "notes_on_the_results": {"notes": ["In the calculated order, spins are opposed in all of the Cr1–Cr2 pairs at 2.56 Å and in all of the Cr2–Cr2 pairs at 2.65 Å. An element's sites are numbered as they come in the structure. The real crystal's pattern can be another.", "It isn't an altermagnet, since a translation takes one spin's atoms to the other's, which makes the two spins' bands the same at every k-point. None of the orders that were searched is one.", "The remaining notes are on the crystal's structure and ground state.", "The crystal's relaxation began in space group P6/mmm with 13 atoms in the primitive cell, and didn't keep that symmetry.", "A non-collinear magnetic order, of which none was calculated, is likely to be lower."]}}